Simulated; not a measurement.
{"material": "MgRh on Ge(001)", "family": "metallic compounds on silicon and germanium", "design": {"semiconductor": "Ge", "face": "(001)", "contact": "MgRh"}, "name": "MgRh on Ge(001)", "semiconductor": "Ge", "semiconductor_face": "(001)", "contact": "MgRh", "contact_structure": "relaxed from COD 1539836", "contact_space_group": "Pm-3m", "spin": "none, so any magnetic order is left out", "terminating_element": null, "segregated_element": null, "method": "Periodic cells of alternating semiconductor and contact, each with two interfaces and its own orientation of the contact, which takes the strain. The learned potential PET-MAD chose each cell's endings and arrangement. Our DFT code then relaxed all but the semiconductor's middle in r²SCAN (PAW, 480 eV). A barrier joins r²SCAN's Fermi level to the bulk's HSE06 band edges through the electrostatic potential in that middle, with spin–orbit coupling in the valence edge. It and the interface energy are means of the cell's two interfaces. The interface energy is against the bulk semiconductor and the strained contact, whose strain energy is the learned potential's, at the chemical potentials given, which are in the middle of any range that is left free, and against the pure element for any added atoms. That with no reservoir has each cell at the potentials that favour it least, of those that the two crystals allow. A relaxation has settled once its forces are under 0.12 eV/Å and the next step promises under 0.03 eV, or once they are under 0.35 eV/Å and two steps have gained under 0.03 eV.", "check_against_measurements": {"summary": "This method failed its comparison with measurements on such contacts. Against published barriers of 12 compound contacts on Si and Ge, half of them sputtered nitrides and most with one reading, it was 0.30 eV off (root mean square). The difference between two contacts was 0.36 eV off, which is worse than the 0.26 eV of predicting none, and had the right sign in only 7 of 18 pairs that differ by 0.2 eV or more. Three of the nitrides, including the worst miss, had an amorphous layer at the interface, which the calculation lacks, but it fails without them too. SiGe and interface energies are unchecked. So these values are this method's, and aren't known to be a real contact's.", "properties": {}}, "known_limit": "In the comparison with measurements, six of the seven contacts on Ge whose electron barriers were calculated under 0.35 eV measure 0.49 to 0.60 eV. So a low calculated electron barrier on Ge, or a high one for holes, is probably not a real contact's.", "notes": ["every interface is clean and at 0 K; the search lets the outer 3 to 4 Å of each crystal mix, which for a reactive metal can take up most or all of the contact, as that may be only 11 Å thick", "the search is short and can miss the lowest arrangement, and the barriers have no image lowering or band bending", "the k-mesh is shifted to leave out the zone's centre, so states at a band's very edge aren't sampled; a negative barrier means that the Fermi level lies in the band, and its size is rough", "VASP supplied the band edges' small steps from the k-mesh to the true extrema, and the spin–orbit shift"], "caution": "Some of these results are doubtful; see the notes after them.", "electron_barrier_eV": 0.56, "hole_barrier_eV": 0.1, "hse06_band_gap_eV": 0.65, "interface_energy_J_per_m2": -0.08, "interface_energy_with_no_reservoir_J_per_m2": 0.25, "values_are": "means over the cells", "cells_without_a_result": 0, "barrier_standard_error_eV": 0.07, "barrier_standard_error_is": "from the 0.14 eV by which such a contact's cells usually scatter", "chemical_potentials_against_the_elements_eV": {"Ge": 0.0, "Mg": -0.47, "Rh": -0.47}, "cells": [{"contact_face": "(100)", "contact_strains_percent": [-3.2, -3.2], "area_angstrom2": 80.5, "formula": "Ge84Mg37Rh47", "electron_barrier_eV": 0.52, "hole_barrier_eV": 0.13, "interface_energy_J_per_m2": -0.09, "rough_electron_barriers_at_the_semiconductors_upper_and_lower_faces_from_the_field_in_its_middle_eV": [0.33, 0.72], "depth_of_the_deepest_atom_whose_bonding_differs_from_the_bulks_angstrom": 4.2, "k_mesh": [4, 4, 1], "largest_force_eV_per_angstrom": 0.111, "relaxation_settled": true, "thickest_mixed_layer_angstrom": 2.6, "contact_atoms": 84, "contact_atoms_over_3.6_angstrom_from_the_semiconductors": 45, "structure_from_the_learned_potential": {"lattice_angstrom": [[4.013, 8.027, 0.0], [-8.027, 4.013, 0.0], [-1.674, 1.269, 37.792]], "species": ["Rh", "Rh", "Rh", "Rh", "Rh", "Rh", "Rh", "Rh", "Rh", "Mg", "Mg", "Mg", "Mg", "Mg", "Mg", "Mg", "Mg", "Mg", "Rh", "Rh", "Rh", "Rh", "Rh", "Rh", "Rh", "Rh", "Rh", "Ge", "Ge", "Ge", "Ge", "Ge", "Ge", "Ge", "Ge", "Ge", "Rh", "Ge", "Rh", "Ge", "Ge", "Ge", "Ge", "Ge", "Ge", "Ge", "Ge", "Ge", "Ge", "Ge", "Ge", "Ge", "Ge", "Ge", "Ge", "Ge", "Ge", "Ge", "Ge", "Ge", "Ge", "Ge", "Ge", "Ge", "Ge", "Ge", "Ge", "Ge", "Ge", "Ge", "Ge", "Ge", "Ge", "Ge", "Ge", "Ge", "Ge", "Ge", "Ge", "Ge", "Ge", "Ge", "Ge", "Ge", "Ge", "Ge", "Ge", "Ge", "Ge", "Ge", "Ge", "Ge", "Ge", "Ge", "Ge", "Ge", "Ge", "Ge", "Ge", "Mg", "Ge", "Ge", "Ge", "Ge", "Ge", "Ge", "Ge", "Ge", "Ge", "Ge", "Ge", "Ge", "Ge", "Ge", "Rh", "Rh", "Rh", "Rh", "Rh", "Rh", "Rh", "Rh", "Rh", "Mg", "Mg", "Mg", "Mg", "Mg", "Mg", "Mg", "Mg", "Mg", "Rh", "Rh", "Rh", "Rh", "Rh", "Rh", "Rh", "Rh", "Rh", "Mg", "Mg", "Mg", "Mg", "Mg", "Mg", "Mg", "Mg", "Mg", "Rh", "Rh", "Rh", "Rh", "Rh", "Rh", "Rh", "Rh", "Rh", "Mg", "Mg", "Mg", "Mg", "Mg", "Mg", "Mg", "Mg", "Mg"], "cartesian_positions_angstrom": [[-6.093, 3.208, -17.038], [-3.419, 8.557, -17.037], [-0.753, 7.229, -17.04], [-2.09, 4.548, -17.041], [-4.752, 5.882, -17.036], [-3.435, 1.87, -17.034], [1.93, 5.884, -17.03], [0.587, 3.21, -17.029], [-0.747, 0.531, -17.026], [-1.434, 2.541, -15.501], [-5.42, 7.88, -15.493], [-6.755, 5.218, -15.492], [-0.096, 5.224, -15.492], [-2.744, 6.552, -15.48], [-4.075, 10.564, -15.488], [1.247, 7.898, -15.486], [-4.089, 3.878, -15.483], [-1.426, 9.23, -15.468], [1.908, 5.874, -13.773], [0.56, 3.187, -13.706], [-2.094, 4.511, -13.669], [-4.715, 5.872, -13.658], [-3.381, 8.526, -13.642], [-6.078, 3.246, -13.663], [-0.737, 0.56, -13.67], [-3.459, 1.88, -13.654], [-0.77, 7.219, -13.631], [-4.081, 10.612, -12.468], [-5.469, 7.859, -12.455], [1.24, 7.907, -12.417], [-0.093, 5.184, -12.361], [-1.472, 2.506, -12.328], [-6.717, 5.258, -12.32], [-2.727, 6.498, -12.272], [-1.406, 9.294, -12.256], [-4.08, 3.887, -12.16], [-4.82, 9.262, -10.655], [1.535, 6.889, -10.222], [0.307, 4.9, -10.027], [-2.475, 9.755, -9.989], [-1.831, 6.088, -9.946], [-6.758, 5.812, -9.877], [-1.227, 2.237, -9.865], [-5.75, 7.87, -8.817], [-6.111, 3.798, -8.635], [-1.995, 4.117, -8.532], [-1.95, 7.988, -8.44], [2.05, 8.352, -8.428], [0.124, 4.14, -7.232], [-4.08, 3.976, -7.189], [-3.981, 11.971, -7.069], [-3.981, 7.918, -7.081], [0.036, 8.124, -7.045], [-0.011, 10.093, -5.65], [-4.03, 5.938, -5.679], [-4.035, 9.963, -5.675], [0.03, 2.05, -5.749], [0.033, 6.062, -5.691], [2.007, 6.02, -4.257], [-2.007, 2.007, -4.257], [-2.007, 6.02, -4.257], [-2.007, 10.033, -4.257], [-6.02, 6.02, -4.257], [2.007, 8.027, -2.838], [-2.007, 4.013, -2.838], [-2.007, 8.027, -2.838], [-6.02, 4.013, -2.838], [-6.02, 8.027, -2.838], [-4.013, 8.027, -1.419], [0.0, 0.0, -1.419], [0.0, 4.013, -1.419], [0.0, 8.027, -1.419], [-4.013, 4.013, -1.419], [-4.013, 10.033, 0.0], [0.0, 2.007, 0.0], [0.0, 6.02, 0.0], [0.0, 10.033, 0.0], [-4.013, 6.02, 0.0], [-2.007, 6.02, 1.419], [-2.007, 10.033, 1.419], [-6.02, 6.02, 1.419], [2.007, 6.02, 1.419], [-2.007, 2.007, 1.419], [-2.007, 8.027, 2.838], [-6.02, 4.013, 2.838], [-6.02, 8.027, 2.838], [2.007, 8.027, 2.838], [-2.007, 4.013, 2.838], [0.0, 4.013, 4.257], [0.0, 8.027, 4.257], [-4.013, 4.013, 4.257], [-4.013, 8.027, 4.257], [0.0, 0.0, 4.257], [0.114, 6.095, 5.794], [-0.194, 10.032, 5.619], [-3.975, 5.958, 5.817], [-4.073, 10.123, 5.807], [0.091, 1.962, 5.669], [-1.865, 5.851, 7.218], [2.091, 4.164, 7.353], [-2.102, 1.497, 6.665], [-2.103, 10.634, 7.206], [-5.988, 5.189, 7.175], [2.021, 7.083, 7.255], [-1.712, 3.472, 7.954], [3.61, 3.848, 9.588], [-0.424, 2.559, 9.858], [2.259, 1.222, 9.705], [2.23, 7.734, 9.736], [5.006, 6.444, 9.652], [-3.124, 3.768, 9.888], [0.934, 5.115, 9.696], [-0.395, 9.145, 9.592], [-1.758, 6.477, 9.689], [1.603, 3.148, 11.117], [-2.408, 8.477, 11.001], [-2.431, 1.729, 11.122], [-1.095, 4.535, 11.19], [2.972, 5.795, 11.07], [0.251, 0.446, 10.909], [0.241, 7.116, 11.042], [-3.77, 5.849, 11.009], [-5.126, 3.145, 11.063], [3.612, 3.814, 12.861], [-0.413, 2.454, 12.876], [0.943, 5.157, 12.879], [2.274, 7.799, 12.867], [2.249, 1.127, 12.857], [-1.767, 6.506, 12.886], [4.934, 6.485, 12.852], [-0.431, 9.153, 12.852], [-3.104, 3.804, 12.884], [-5.107, 3.136, 14.418], [0.254, 7.155, 14.419], [-3.769, 5.817, 14.418], [-1.084, 4.478, 14.416], [-2.426, 1.789, 14.415], [0.255, 0.456, 14.427], [-2.425, 8.498, 14.428], [2.941, 5.812, 14.429], [1.597, 3.137, 14.416], [4.937, 6.484, 16.021], [-0.414, 9.16, 16.011], [2.258, 7.82, 16.012], [3.597, 3.806, 16.016], [-1.754, 6.482, 16.007], [0.921, 5.145, 16.007], [2.26, 1.133, 16.011], [-3.09, 3.805, 16.003], [-0.418, 2.473, 16.003], [0.25, 0.468, 17.587], [-5.093, 3.138, 17.588], [-2.421, 1.802, 17.59], [2.925, 5.814, 17.589], [-2.419, 8.488, 17.588], [0.253, 7.151, 17.587], [1.587, 3.139, 17.588], [-3.757, 5.81, 17.586], [-1.086, 4.475, 17.588], [4.934, 6.486, 19.159], [-0.413, 9.159, 19.169], [2.259, 7.823, 19.168], [3.598, 3.808, 19.159], [-1.752, 6.484, 19.168], [0.92, 5.146, 19.169], [2.26, 1.132, 19.16], [-3.092, 3.806, 19.17], [-0.416, 2.473, 19.171]]}, "structure_relaxed_in_r2scan": {"lattice_angstrom": [[4.013, 8.027, 0.0], [-8.027, 4.013, 0.0], [-1.685, 1.246, 37.902]], "species": ["Rh", "Rh", "Rh", "Rh", "Rh", "Rh", "Rh", "Rh", "Rh", "Mg", "Mg", "Mg", "Mg", "Mg", "Mg", "Mg", "Mg", "Mg", "Rh", "Rh", "Rh", "Rh", "Rh", "Rh", "Rh", "Rh", "Rh", "Ge", "Ge", "Ge", "Ge", "Ge", "Ge", "Ge", "Ge", "Ge", "Rh", "Ge", "Rh", "Ge", "Ge", "Ge", "Ge", "Ge", "Ge", "Ge", "Ge", "Ge", "Ge", "Ge", "Ge", "Ge", "Ge", "Ge", "Ge", "Ge", "Ge", "Ge", "Ge", "Ge", "Ge", "Ge", "Ge", "Ge", "Ge", "Ge", "Ge", "Ge", "Ge", "Ge", "Ge", "Ge", "Ge", "Ge", "Ge", "Ge", "Ge", "Ge", "Ge", "Ge", "Ge", "Ge", "Ge", "Ge", "Ge", "Ge", "Ge", "Ge", "Ge", "Ge", "Ge", "Ge", "Ge", "Ge", "Ge", "Ge", "Ge", "Ge", "Ge", "Mg", "Ge", "Ge", "Ge", "Ge", "Ge", "Ge", "Ge", "Ge", "Ge", "Ge", "Ge", "Ge", "Ge", "Ge", "Rh", "Rh", "Rh", "Rh", "Rh", "Rh", "Rh", "Rh", "Rh", "Mg", "Mg", "Mg", "Mg", "Mg", "Mg", "Mg", "Mg", "Mg", "Rh", "Rh", "Rh", "Rh", "Rh", "Rh", "Rh", "Rh", "Rh", "Mg", "Mg", "Mg", "Mg", "Mg", "Mg", "Mg", "Mg", "Mg", "Rh", "Rh", "Rh", "Rh", "Rh", "Rh", "Rh", "Rh", "Rh", "Mg", "Mg", "Mg", "Mg", "Mg", "Mg", "Mg", "Mg", "Mg"], "cartesian_positions_angstrom": [[-6.086, 3.224, -17.041], [-3.411, 8.572, -17.035], [-0.751, 7.249, -17.04], [-2.091, 4.566, -17.05], [-4.744, 5.891, -17.039], [-3.438, 1.885, -17.044], [1.928, 5.902, -17.023], [0.585, 3.228, -17.026], [-0.746, 0.548, -17.027], [-1.443, 2.562, -15.471], [-5.414, 7.89, -15.46], [-6.748, 5.23, -15.459], [-0.101, 5.24, -15.445], [-2.74, 6.566, -15.435], [-4.068, 10.58, -15.449], [1.245, 7.919, -15.444], [-4.08, 3.887, -15.44], [-1.421, 9.25, -15.426], [1.924, 5.892, -13.707], [0.55, 3.194, -13.672], [-2.098, 4.518, -13.596], [-4.695, 5.856, -13.618], [-3.384, 8.541, -13.577], [-6.057, 3.276, -13.608], [-0.742, 0.594, -13.662], [-3.455, 1.907, -13.595], [-0.77, 7.258, -13.584], [-4.059, 10.687, -12.457], [-5.474, 7.82, -12.481], [1.247, 7.932, -12.368], [-0.081, 5.213, -12.357], [-1.467, 2.52, -12.276], [-6.715, 5.265, -12.274], [-2.722, 6.502, -12.225], [-1.411, 9.327, -12.21], [-4.078, 3.894, -12.01], [-4.791, 9.247, -10.754], [1.616, 6.889, -10.184], [0.348, 4.94, -10.052], [-2.493, 9.752, -9.955], [-1.814, 6.065, -9.908], [-6.776, 5.762, -9.822], [-1.228, 2.216, -9.812], [-5.743, 7.823, -8.893], [-6.128, 3.766, -8.598], [-2.027, 4.103, -8.497], [-1.973, 7.966, -8.421], [2.045, 8.342, -8.367], [0.124, 4.137, -7.246], [-4.106, 3.964, -7.157], [-3.986, 11.971, -7.022], [-4.024, 7.92, -7.094], [0.011, 8.107, -7.024], [-0.016, 10.079, -5.637], [-4.03, 5.95, -5.678], [-4.041, 9.953, -5.662], [0.035, 2.062, -5.743], [0.033, 6.038, -5.687], [2.007, 6.02, -4.257], [-2.007, 2.007, -4.257], [-2.007, 6.02, -4.257], [-2.007, 10.033, -4.257], [-6.02, 6.02, -4.257], [2.007, 8.027, -2.838], [-2.007, 4.013, -2.838], [-2.007, 8.027, -2.838], [-6.02, 4.013, -2.838], [-6.02, 8.027, -2.838], [-4.013, 8.027, -1.419], [0.0, 0.0, -1.419], [0.0, 4.013, -1.419], [0.0, 8.027, -1.419], [-4.013, 4.013, -1.419], [-4.013, 10.033, 0.0], [0.0, 2.007, 0.0], [0.0, 6.02, 0.0], [0.0, 10.033, 0.0], [-4.013, 6.02, 0.0], [-2.007, 6.02, 1.419], [-2.007, 10.033, 1.419], [-6.02, 6.02, 1.419], [2.007, 6.02, 1.419], [-2.007, 2.007, 1.419], [-2.007, 8.027, 2.838], [-6.02, 4.013, 2.838], [-6.02, 8.027, 2.838], [2.007, 8.027, 2.838], [-2.007, 4.013, 2.838], [0.0, 4.013, 4.257], [0.0, 8.027, 4.257], [-4.013, 4.013, 4.257], [-4.013, 8.027, 4.257], [0.0, 0.0, 4.257], [0.1, 6.112, 5.776], [-0.17, 10.038, 5.6], [-3.976, 5.956, 5.81], [-4.032, 10.118, 5.778], [0.094, 1.949, 5.668], [-1.87, 5.84, 7.202], [2.109, 4.122, 7.348], [-2.087, 1.465, 6.663], [-2.062, 10.56, 7.196], [-5.976, 5.133, 7.148], [2.03, 7.031, 7.196], [-1.772, 3.465, 7.951], [3.603, 3.824, 9.56], [-0.442, 2.551, 9.847], [2.246, 1.198, 9.675], [2.203, 7.71, 9.679], [4.981, 6.435, 9.632], [-3.133, 3.765, 9.899], [0.926, 5.096, 9.647], [-0.436, 9.138, 9.513], [-1.778, 6.475, 9.663], [1.595, 3.142, 11.068], [-2.428, 8.475, 10.964], [-2.453, 1.707, 11.059], [-1.097, 4.528, 11.15], [2.958, 5.773, 11.023], [0.224, 0.438, 10.884], [0.224, 7.1, 10.977], [-3.788, 5.846, 10.994], [-5.145, 3.138, 11.02], [3.603, 3.806, 12.828], [-0.428, 2.448, 12.837], [0.932, 5.152, 12.833], [2.256, 7.786, 12.817], [2.237, 1.118, 12.824], [-1.775, 6.501, 12.849], [4.922, 6.474, 12.813], [-0.443, 9.14, 12.796], [-3.114, 3.794, 12.847], [-5.118, 3.125, 14.413], [0.244, 7.151, 14.42], [-3.779, 5.808, 14.419], [-1.089, 4.476, 14.413], [-2.439, 1.774, 14.408], [0.239, 0.447, 14.419], [-2.431, 8.496, 14.427], [2.932, 5.807, 14.426], [1.587, 3.131, 14.414], [4.927, 6.48, 16.048], [-0.423, 9.153, 16.038], [2.25, 7.81, 16.038], [3.588, 3.798, 16.041], [-1.764, 6.476, 16.033], [0.914, 5.14, 16.034], [2.248, 1.126, 16.037], [-3.096, 3.798, 16.026], [-0.428, 2.466, 16.026], [0.236, 0.463, 17.64], [-5.1, 3.13, 17.638], [-2.427, 1.792, 17.641], [2.915, 5.806, 17.642], [-2.427, 8.483, 17.636], [0.245, 7.146, 17.643], [1.576, 3.136, 17.641], [-3.766, 5.804, 17.639], [-1.092, 4.471, 17.643], [4.924, 6.479, 19.232], [-0.421, 9.151, 19.248], [2.25, 7.813, 19.253], [3.592, 3.803, 19.236], [-1.76, 6.481, 19.249], [0.912, 5.141, 19.256], [2.251, 1.125, 19.232], [-3.098, 3.798, 19.247], [-0.425, 2.468, 19.252]]}}, {"contact_face": "(110)", "contact_strains_percent": [2.7, -3.2], "area_angstrom2": 80.5, "formula": "Ge83Mg40Rh42", "electron_barrier_eV": 0.57, "hole_barrier_eV": 0.08, "interface_energy_J_per_m2": -0.02, "rough_electron_barriers_at_the_semiconductors_upper_and_lower_faces_from_the_field_in_its_middle_eV": [0.66, 0.48], "k_mesh": [4, 4, 1], "largest_force_eV_per_angstrom": 0.08, "relaxation_settled": true, "thickest_mixed_layer_angstrom": 2.6, "contact_atoms": 82, "contact_atoms_over_3.6_angstrom_from_the_semiconductors": 43, "structure_from_the_learned_potential": {"lattice_angstrom": [[4.013, 8.027, 0.0], [-8.027, 4.013, 0.0], [3.252, -1.891, 38.483]], "species": ["Mg", "Mg", "Mg", "Rh", "Rh", "Mg", "Rh", "Mg", "Mg", "Rh", "Rh", "Rh", "Ge", "Ge", "Mg", "Rh", "Mg", "Mg", "Rh", "Mg", "Rh", "Rh", "Rh", "Rh", "Ge", "Ge", "Ge", "Ge", "Rh", "Ge", "Mg", "Ge", "Ge", "Ge", "Ge", "Ge", "Ge", "Ge", "Ge", "Ge", "Ge", "Ge", "Ge", "Ge", "Ge", "Ge", "Ge", "Ge", "Ge", "Ge", "Ge", "Ge", "Ge", "Ge", "Ge", "Ge", "Ge", "Ge", "Ge", "Ge", "Ge", "Ge", "Ge", "Ge", "Ge", "Ge", "Ge", "Ge", "Ge", "Ge", "Ge", "Ge", "Ge", "Ge", "Ge", "Ge", "Ge", "Ge", "Ge", "Ge", "Ge", "Ge", "Ge", "Ge", "Ge", "Ge", "Ge", "Ge", "Ge", "Ge", "Ge", "Ge", "Ge", "Ge", "Ge", "Ge", "Ge", "Ge", "Ge", "Ge", "Ge", "Ge", "Mg", "Ge", "Ge", "Rh", "Rh", "Rh", "Rh", "Mg", "Rh", "Mg", "Mg", "Mg", "Ge", "Ge", "Ge", "Rh", "Rh", "Rh", "Rh", "Rh", "Rh", "Mg", "Mg", "Mg", "Mg", "Mg", "Mg", "Mg", "Mg", "Mg", "Mg", "Mg", "Mg", "Rh", "Rh", "Rh", "Rh", "Rh", "Rh", "Mg", "Mg", "Mg", "Mg", "Mg", "Mg", "Rh", "Rh", "Rh", "Rh", "Rh", "Rh", "Mg", "Mg", "Mg", "Mg", "Mg", "Mg", "Rh", "Rh", "Rh", "Rh", "Rh", "Rh"], "cartesian_positions_angstrom": [[1.922, 4.599, -15.102], [-3.41, 7.182, -15.002], [-0.041, 0.548, -14.964], [-1.019, 8.504, -15.017], [-3.748, 9.899, -15.008], [-0.739, 5.863, -14.914], [-0.411, 3.223, -14.914], [-2.756, 1.884, -14.873], [-5.402, 3.163, -14.905], [-5.754, 5.874, -14.921], [1.585, 7.273, -14.937], [-3.081, 4.518, -14.865], [1.064, 2.866, -13.062], [2.895, 6.535, -13.086], [-2.354, 9.084, -12.989], [-4.783, 8.023, -12.86], [-4.561, 5.03, -12.712], [-1.715, 3.798, -12.659], [-2.165, 6.389, -12.653], [0.236, 7.822, -12.65], [-1.366, 1.08, -12.584], [-6.918, 3.549, -12.529], [0.715, 5.273, -12.474], [-4.029, 2.358, -12.338], [0.519, 1.386, -11.124], [-3.814, 6.991, -10.94], [-1.571, 10.772, -10.586], [-1.112, 5.814, -10.512], [-1.833, 8.293, -10.547], [-2.426, 1.887, -10.479], [-4.116, 9.799, -10.619], [1.331, 5.907, -10.065], [-5.744, 6.108, -9.594], [-1.913, 3.939, -8.887], [1.837, 8.03, -8.786], [1.939, 4.153, -8.413], [-5.86, 3.976, -8.457], [-2.025, 8.238, -8.279], [3.956, 8.002, -7.281], [-3.814, 4.013, -7.173], [-0.114, 3.946, -7.14], [0.05, 8.027, -7.047], [-4.066, 8.084, -6.997], [0.039, 10.064, -5.678], [-3.999, 6.001, -5.685], [-4.025, 10.115, -5.671], [-0.02, 1.946, -5.724], [-0.018, 5.972, -5.69], [2.007, 6.02, -4.257], [-2.007, 2.007, -4.257], [-2.007, 6.02, -4.257], [-2.007, 10.033, -4.257], [-6.02, 6.02, -4.257], [2.007, 8.027, -2.838], [-2.007, 4.013, -2.838], [-2.007, 8.027, -2.838], [-6.02, 4.013, -2.838], [-6.02, 8.027, -2.838], [-4.013, 8.027, -1.419], [0.0, 0.0, -1.419], [0.0, 4.013, -1.419], [0.0, 8.027, -1.419], [-4.013, 4.013, -1.419], [-4.013, 10.033, 0.0], [0.0, 2.007, 0.0], [0.0, 6.02, 0.0], [0.0, 10.033, 0.0], [-4.013, 6.02, 0.0], [-2.007, 6.02, 1.419], [-2.007, 10.033, 1.419], [-6.02, 6.02, 1.419], [2.007, 6.02, 1.419], [-2.007, 2.007, 1.419], [-2.007, 8.027, 2.838], [-6.02, 4.013, 2.838], [-6.02, 8.027, 2.838], [2.007, 8.027, 2.838], [-2.007, 4.013, 2.838], [0.0, 4.013, 4.257], [0.0, 8.027, 4.257], [-4.013, 4.013, 4.257], [-4.013, 8.027, 4.257], [0.0, 0.0, 4.257], [-0.053, 6.024, 5.676], [0.001, 10.027, 5.681], [-4.058, 6.032, 5.728], [-4.013, 10.031, 5.665], [0.089, 2.001, 5.686], [-1.939, 1.921, 7.017], [1.981, 6.04, 7.04], [-2.05, 6.025, 7.137], [-2.021, 10.045, 7.111], [-6.023, 6.048, 7.296], [-2.049, 3.89, 8.403], [2.06, 8.004, 8.508], [-2.01, 8.062, 8.602], [1.945, 4.217, 8.666], [-6.088, 3.932, 8.717], [-4.037, 3.276, 9.952], [0.068, 8.15, 9.968], [-4.028, 8.539, 10.046], [-4.132, 11.714, 10.175], [0.276, 2.557, 10.288], [0.298, 5.49, 10.327], [-3.562, 5.998, 10.389], [-1.786, 4.216, 10.786], [0.263, 9.812, 11.899], [-4.094, 7.368, 12.348], [-0.462, 0.896, 12.29], [-1.552, 6.158, 12.45], [0.798, 4.515, 12.475], [1.117, 7.379, 12.472], [-4.446, 10.026, 12.452], [-4.063, 4.434, 12.592], [-6.371, 6.143, 12.8], [-1.859, 8.882, 12.769], [-1.361, 3.116, 12.875], [-0.508, 7.927, 14.549], [0.157, 2.612, 14.715], [-5.156, 5.357, 14.733], [-2.555, 3.976, 14.758], [2.206, 6.629, 14.672], [-3.185, 9.337, 14.692], [-7.497, 3.968, 14.66], [-5.523, 8.038, 14.734], [-2.193, 1.23, 14.72], [-4.84, 2.606, 14.767], [-0.147, 5.292, 14.833], [-2.904, 6.69, 14.855], [-3.861, 4.649, 17.016], [-1.822, 8.657, 16.899], [-6.52, 5.973, 16.966], [-4.521, 10.015, 16.933], [-1.178, 3.3, 16.968], [0.84, 7.317, 16.902], [-1.51, 5.984, 16.94], [-3.5, 1.962, 16.942], [-4.199, 7.346, 16.976], [-6.189, 3.309, 16.903], [1.178, 4.622, 16.947], [-0.827, 0.631, 16.906], [-4.852, 2.645, 19.144], [-2.844, 6.658, 19.139], [-7.525, 3.977, 19.133], [-5.529, 7.998, 19.141], [-2.164, 1.296, 19.138], [-0.162, 5.312, 19.128], [-2.5, 3.976, 19.16], [-0.495, 7.992, 19.104], [-5.191, 5.322, 19.172], [-3.17, 9.331, 19.101], [0.168, 2.636, 19.143], [2.169, 6.652, 19.102], [-1.842, 8.682, 21.292], [-3.844, 4.652, 21.341], [-4.508, 10.006, 21.264], [-6.551, 5.996, 21.344], [0.852, 7.32, 21.285], [-1.149, 3.292, 21.342], [-3.491, 1.973, 21.352], [-1.489, 5.982, 21.302], [-6.19, 3.334, 21.368], [-4.208, 7.341, 21.317], [-0.83, 0.623, 21.36], [1.183, 4.646, 21.335]]}, "structure_relaxed_in_r2scan": {"lattice_angstrom": [[4.013, 8.027, 0.0], [-8.027, 4.013, 0.0], [3.249, -1.9, 38.495]], "species": ["Mg", "Mg", "Mg", "Rh", "Rh", "Mg", "Rh", "Mg", "Mg", "Rh", "Rh", "Rh", "Ge", "Ge", "Mg", "Rh", "Mg", "Mg", "Rh", "Mg", "Rh", "Rh", "Rh", "Rh", "Ge", "Ge", "Ge", "Ge", "Rh", "Ge", "Mg", "Ge", "Ge", "Ge", "Ge", "Ge", "Ge", "Ge", "Ge", "Ge", "Ge", "Ge", "Ge", "Ge", "Ge", "Ge", "Ge", "Ge", "Ge", "Ge", "Ge", "Ge", "Ge", "Ge", "Ge", "Ge", "Ge", "Ge", "Ge", "Ge", "Ge", "Ge", "Ge", "Ge", "Ge", "Ge", "Ge", "Ge", "Ge", "Ge", "Ge", "Ge", "Ge", "Ge", "Ge", "Ge", "Ge", "Ge", "Ge", "Ge", "Ge", "Ge", "Ge", "Ge", "Ge", "Ge", "Ge", "Ge", "Ge", "Ge", "Ge", "Ge", "Ge", "Ge", "Ge", "Ge", "Ge", "Ge", "Ge", "Ge", "Ge", "Ge", "Mg", "Ge", "Ge", "Rh", "Rh", "Rh", "Rh", "Mg", "Rh", "Mg", "Mg", "Mg", "Ge", "Ge", "Ge", "Rh", "Rh", "Rh", "Rh", "Rh", "Rh", "Mg", "Mg", "Mg", "Mg", "Mg", "Mg", "Mg", "Mg", "Mg", "Mg", "Mg", "Mg", "Rh", "Rh", "Rh", "Rh", "Rh", "Rh", "Mg", "Mg", "Mg", "Mg", "Mg", "Mg", "Rh", "Rh", "Rh", "Rh", "Rh", "Rh", "Mg", "Mg", "Mg", "Mg", "Mg", "Mg", "Rh", "Rh", "Rh", "Rh", "Rh", "Rh"], "cartesian_positions_angstrom": [[1.925, 4.605, -15.099], [-3.403, 7.181, -14.984], [-0.043, 0.545, -14.923], [-1.007, 8.498, -15.046], [-3.741, 9.908, -15.022], [-0.742, 5.849, -14.879], [-0.406, 3.21, -14.898], [-2.758, 1.884, -14.821], [-5.398, 3.157, -14.871], [-5.749, 5.872, -14.926], [1.565, 7.279, -14.949], [-3.081, 4.512, -14.865], [1.109, 2.888, -13.064], [2.882, 6.524, -13.12], [-2.335, 9.067, -13.002], [-4.758, 8.041, -12.854], [-4.564, 5.011, -12.714], [-1.705, 3.785, -12.653], [-2.187, 6.388, -12.621], [0.212, 7.816, -12.646], [-1.404, 1.019, -12.547], [-6.934, 3.509, -12.501], [0.712, 5.271, -12.432], [-4.043, 2.364, -12.263], [0.517, 1.385, -11.155], [-3.833, 6.988, -10.939], [-1.606, 10.76, -10.535], [-1.089, 5.802, -10.512], [-1.846, 8.281, -10.529], [-2.422, 1.887, -10.445], [-4.139, 9.776, -10.671], [1.325, 5.914, -10.022], [-5.783, 6.134, -9.572], [-1.898, 3.936, -8.895], [1.844, 8.042, -8.769], [1.943, 4.168, -8.378], [-5.874, 4.001, -8.447], [-2.021, 8.198, -8.268], [3.954, 8.007, -7.266], [-3.813, 4.019, -7.178], [-0.119, 3.952, -7.12], [0.067, 8.023, -7.027], [-4.066, 8.078, -6.972], [0.036, 10.074, -5.675], [-3.998, 5.987, -5.676], [-4.022, 10.116, -5.661], [-0.017, 1.949, -5.715], [-0.019, 5.967, -5.678], [2.007, 6.02, -4.257], [-2.007, 2.007, -4.257], [-2.007, 6.02, -4.257], [-2.007, 10.033, -4.257], [-6.02, 6.02, -4.257], [2.007, 8.027, -2.838], [-2.007, 4.013, -2.838], [-2.007, 8.027, -2.838], [-6.02, 4.013, -2.838], [-6.02, 8.027, -2.838], [-4.013, 8.027, -1.419], [0.0, 0.0, -1.419], [0.0, 4.013, -1.419], [0.0, 8.027, -1.419], [-4.013, 4.013, -1.419], [-4.013, 10.033, 0.0], [0.0, 2.007, 0.0], [0.0, 6.02, 0.0], [0.0, 10.033, 0.0], [-4.013, 6.02, 0.0], [-2.007, 6.02, 1.419], [-2.007, 10.033, 1.419], [-6.02, 6.02, 1.419], [2.007, 6.02, 1.419], [-2.007, 2.007, 1.419], [-2.007, 8.027, 2.838], [-6.02, 4.013, 2.838], [-6.02, 8.027, 2.838], [2.007, 8.027, 2.838], [-2.007, 4.013, 2.838], [0.0, 4.013, 4.257], [0.0, 8.027, 4.257], [-4.013, 4.013, 4.257], [-4.013, 8.027, 4.257], [0.0, 0.0, 4.257], [-0.042, 6.019, 5.671], [0.004, 10.031, 5.674], [-4.039, 6.038, 5.715], [-4.007, 10.036, 5.652], [0.072, 2.004, 5.681], [-1.948, 1.935, 7.026], [1.996, 6.042, 7.023], [-2.04, 6.022, 7.132], [-2.013, 10.056, 7.084], [-6.02, 6.056, 7.257], [-2.03, 3.913, 8.421], [2.074, 8.001, 8.491], [-1.984, 8.075, 8.56], [1.968, 4.222, 8.662], [-6.107, 3.946, 8.67], [-4.055, 3.326, 9.962], [0.075, 8.105, 9.926], [-3.976, 8.497, 10.027], [-4.116, 11.721, 10.151], [0.253, 2.575, 10.286], [0.314, 5.466, 10.335], [-3.666, 5.949, 10.409], [-1.776, 4.2, 10.813], [0.223, 9.779, 11.86], [-4.043, 7.336, 12.383], [-0.446, 0.893, 12.269], [-1.559, 6.132, 12.474], [0.808, 4.519, 12.496], [1.11, 7.374, 12.445], [-4.469, 9.995, 12.417], [-4.089, 4.39, 12.59], [-6.371, 6.154, 12.797], [-1.858, 8.888, 12.768], [-1.361, 3.084, 12.878], [-0.521, 7.912, 14.532], [0.155, 2.603, 14.709], [-5.159, 5.345, 14.727], [-2.551, 3.987, 14.738], [2.203, 6.624, 14.641], [-3.194, 9.327, 14.681], [-7.503, 3.96, 14.656], [-5.531, 8.033, 14.72], [-2.199, 1.22, 14.702], [-4.833, 2.594, 14.772], [-0.14, 5.285, 14.845], [-2.907, 6.682, 14.87], [-3.86, 4.642, 17.01], [-1.819, 8.652, 16.898], [-6.528, 5.961, 16.963], [-4.524, 10.021, 16.92], [-1.174, 3.295, 16.96], [0.838, 7.309, 16.89], [-1.511, 5.978, 16.957], [-3.498, 1.951, 16.949], [-4.21, 7.355, 16.985], [-6.188, 3.3, 16.904], [1.18, 4.611, 16.956], [-0.833, 0.628, 16.903], [-4.85, 2.642, 19.162], [-2.842, 6.657, 19.146], [-7.524, 3.977, 19.144], [-5.533, 7.998, 19.153], [-2.159, 1.292, 19.152], [-0.158, 5.308, 19.142], [-2.498, 3.974, 19.163], [-0.494, 7.991, 19.108], [-5.191, 5.32, 19.18], [-3.171, 9.328, 19.094], [0.169, 2.636, 19.152], [2.168, 6.653, 19.096], [-1.843, 8.688, 21.301], [-3.84, 4.652, 21.356], [-4.5, 10.004, 21.256], [-6.547, 5.991, 21.364], [0.853, 7.316, 21.288], [-1.143, 3.293, 21.356], [-3.485, 1.977, 21.381], [-1.484, 5.991, 21.309], [-6.192, 3.339, 21.396], [-4.211, 7.348, 21.321], [-0.828, 0.622, 21.387], [1.19, 4.639, 21.358]]}}, {"contact_face": "(100)", "contact_strains_percent": [2.7, 2.7], "area_angstrom2": 80.5, "formula": "Ge87Mg32Rh42", "electron_barrier_eV": 0.5, "hole_barrier_eV": 0.15, "interface_energy_J_per_m2": 0.03, "rough_electron_barriers_at_the_semiconductors_upper_and_lower_faces_from_the_field_in_its_middle_eV": [0.6, 0.41], "depth_of_the_deepest_atom_whose_bonding_differs_from_the_bulks_angstrom": 4.2, "k_mesh": [4, 4, 1], "largest_force_eV_per_angstrom": 0.089, "relaxation_settled": true, "thickest_mixed_layer_angstrom": 2.4, "contact_atoms": 74, "contact_atoms_over_3.6_angstrom_from_the_semiconductors": 39, "structure_from_the_learned_potential": {"lattice_angstrom": [[4.013, 8.027, 0.0], [-8.027, 4.013, 0.0], [-1.345, -0.165, 38.136]], "species": ["Rh", "Rh", "Rh", "Rh", "Rh", "Rh", "Rh", "Rh", "Mg", "Mg", "Mg", "Mg", "Mg", "Mg", "Mg", "Mg", "Rh", "Rh", "Rh", "Rh", "Rh", "Rh", "Ge", "Ge", "Ge", "Ge", "Rh", "Ge", "Ge", "Ge", "Ge", "Rh", "Ge", "Rh", "Ge", "Ge", "Ge", "Ge", "Ge", "Ge", "Ge", "Ge", "Ge", "Ge", "Ge", "Ge", "Ge", "Ge", "Ge", "Ge", "Ge", "Ge", "Ge", "Ge", "Ge", "Ge", "Ge", "Ge", "Ge", "Ge", "Ge", "Ge", "Ge", "Ge", "Ge", "Ge", "Ge", "Ge", "Ge", "Ge", "Ge", "Ge", "Ge", "Ge", "Ge", "Ge", "Ge", "Ge", "Ge", "Ge", "Ge", "Ge", "Ge", "Ge", "Ge", "Ge", "Ge", "Ge", "Ge", "Ge", "Ge", "Ge", "Ge", "Ge", "Ge", "Ge", "Ge", "Ge", "Ge", "Ge", "Ge", "Ge", "Ge", "Ge", "Rh", "Rh", "Ge", "Ge", "Ge", "Ge", "Ge", "Ge", "Ge", "Ge", "Rh", "Rh", "Rh", "Rh", "Rh", "Rh", "Rh", "Mg", "Mg", "Mg", "Mg", "Mg", "Mg", "Mg", "Mg", "Rh", "Rh", "Rh", "Rh", "Rh", "Rh", "Rh", "Rh", "Mg", "Mg", "Mg", "Mg", "Mg", "Mg", "Mg", "Mg", "Rh", "Rh", "Rh", "Rh", "Rh", "Rh", "Rh", "Rh", "Mg", "Mg", "Mg", "Mg", "Mg", "Mg", "Mg", "Mg"], "cartesian_positions_angstrom": [[2.515, 7.566, -15.482], [-1.464, 9.55, -15.473], [-3.587, 5.604, -15.4], [-6.572, 4.599, -15.408], [0.436, 3.588, -15.394], [-4.558, 8.578, -15.412], [-2.58, 2.563, -15.398], [-0.554, 6.594, -15.395], [-3.407, 10.52, -14.124], [0.56, 8.526, -13.972], [-0.569, 1.577, -13.979], [1.472, 5.593, -13.972], [-4.616, 3.609, -13.952], [-1.616, 4.6, -13.94], [-2.584, 7.609, -13.914], [-5.599, 6.621, -13.906], [-2.77, 2.738, -12.2], [0.37, 3.656, -12.144], [-0.806, 6.543, -12.14], [-6.666, 4.759, -12.103], [-4.643, 8.594, -12.078], [-3.679, 5.626, -12.049], [-4.462, 11.104, -11.902], [-0.617, 9.065, -11.6], [-0.742, 1.775, -11.138], [1.201, 5.683, -11.146], [1.468, 8.105, -11.005], [-4.736, 3.687, -10.996], [-1.705, 4.553, -10.892], [-5.7, 6.7, -10.879], [-2.689, 7.485, -10.833], [-2.56, 10.0, -10.42], [-4.918, 9.766, -9.518], [3.878, 8.085, -9.499], [1.762, 9.1, -8.756], [-5.867, 3.671, -8.7], [-2.098, 8.292, -8.571], [-1.994, 3.615, -8.533], [-5.924, 7.717, -8.5], [0.013, 8.122, -7.252], [0.022, 3.984, -7.164], [-3.989, 3.988, -7.126], [-3.973, 7.968, -7.029], [3.978, 8.073, -7.091], [-0.016, 10.017, -5.677], [-4.005, 5.971, -5.659], [-4.031, 10.047, -5.684], [0.016, 2.03, -5.669], [0.021, 6.065, -5.781], [2.007, 6.02, -4.257], [-2.007, 2.007, -4.257], [-2.007, 6.02, -4.257], [-2.007, 10.033, -4.257], [-6.02, 6.02, -4.257], [2.007, 8.027, -2.838], [-2.007, 4.013, -2.838], [-2.007, 8.027, -2.838], [-6.02, 4.013, -2.838], [-6.02, 8.027, -2.838], [-4.013, 8.027, -1.419], [0.0, 0.0, -1.419], [0.0, 4.013, -1.419], [0.0, 8.027, -1.419], [-4.013, 4.013, -1.419], [-4.013, 10.033, 0.0], [0.0, 2.007, 0.0], [0.0, 6.02, 0.0], [0.0, 10.033, 0.0], [-4.013, 6.02, 0.0], [-2.007, 6.02, 1.419], [-2.007, 10.033, 1.419], [-6.02, 6.02, 1.419], [2.007, 6.02, 1.419], [-2.007, 2.007, 1.419], [-2.007, 8.027, 2.838], [-6.02, 4.013, 2.838], [-6.02, 8.027, 2.838], [2.007, 8.027, 2.838], [-2.007, 4.013, 2.838], [0.0, 4.013, 4.257], [0.0, 8.027, 4.257], [-4.013, 4.013, 4.257], [-4.013, 8.027, 4.257], [0.0, 0.0, 4.257], [0.066, 6.019, 5.654], [-0.008, 10.047, 5.743], [-4.004, 6.008, 5.609], [-3.985, 10.053, 5.725], [-0.075, 1.989, 5.715], [-1.98, 6.035, 6.969], [-6.01, 5.986, 6.991], [2.028, 6.032, 7.162], [-2.003, 10.091, 7.229], [-2.064, 1.968, 7.283], [-5.974, 7.949, 8.428], [-2.071, 7.979, 8.463], [-1.929, 4.133, 8.532], [-6.032, 4.136, 8.606], [1.704, 7.912, 8.727], [-4.023, 7.379, 9.773], [-3.917, 4.906, 9.865], [-0.382, 7.242, 10.017], [0.402, 3.236, 10.047], [3.277, 8.012, 10.593], [-1.142, 4.936, 10.79], [-6.597, 4.961, 10.81], [-0.754, 8.323, 12.237], [-3.032, 4.362, 12.249], [-3.888, 7.458, 12.269], [-1.892, 1.356, 12.34], [-5.933, 3.299, 12.361], [3.106, 6.251, 12.371], [0.472, 5.348, 12.495], [1.199, 2.693, 12.558], [-1.878, 6.341, 13.341], [-3.909, 2.348, 13.388], [-2.79, 9.328, 13.386], [-4.951, 5.429, 13.426], [-0.995, 3.453, 13.433], [0.188, 0.524, 13.523], [1.176, 7.434, 13.614], [-3.9, 7.407, 15.18], [-2.921, 4.414, 15.201], [3.18, 6.404, 15.22], [-0.886, 8.395, 15.217], [-5.893, 3.39, 15.231], [-1.874, 1.438, 15.236], [0.114, 5.409, 15.268], [1.107, 2.435, 15.292], [-4.903, 5.428, 16.654], [-2.893, 9.395, 16.663], [0.121, 0.4, 16.664], [-1.902, 6.41, 16.664], [-3.895, 2.395, 16.667], [-0.898, 3.43, 16.677], [1.15, 7.412, 16.67], [2.143, 4.422, 16.74], [0.112, 5.426, 18.206], [1.113, 2.402, 18.209], [-3.888, 7.408, 18.199], [-2.907, 4.414, 18.195], [-1.885, 1.404, 18.198], [3.152, 6.428, 18.198], [-5.903, 3.409, 18.188], [-0.87, 8.41, 18.186], [1.142, 7.414, 19.691], [2.126, 4.41, 19.702], [-2.868, 9.415, 19.682], [-1.89, 6.413, 19.696], [-0.895, 3.416, 19.696], [0.12, 0.402, 19.7], [-4.905, 5.415, 19.702], [-3.899, 2.405, 19.688], [0.107, 5.406, 21.199], [1.104, 2.415, 21.204], [-3.898, 7.412, 21.2], [-2.908, 4.414, 21.211], [-1.893, 1.425, 21.194], [3.169, 6.401, 21.166], [-5.902, 3.421, 21.197], [-0.847, 8.404, 21.177]]}, "structure_relaxed_in_r2scan": {"lattice_angstrom": [[4.013, 8.027, 0.0], [-8.027, 4.013, 0.0], [-1.385, -0.133, 37.997]], "species": ["Rh", "Rh", "Rh", "Rh", "Rh", "Rh", "Rh", "Rh", "Mg", "Mg", "Mg", "Mg", "Mg", "Mg", "Mg", "Mg", "Rh", "Rh", "Rh", "Rh", "Rh", "Rh", "Ge", "Ge", "Ge", "Ge", "Rh", "Ge", "Ge", "Ge", "Ge", "Rh", "Ge", "Rh", "Ge", "Ge", "Ge", "Ge", "Ge", "Ge", "Ge", "Ge", "Ge", "Ge", "Ge", "Ge", "Ge", "Ge", "Ge", "Ge", "Ge", "Ge", "Ge", "Ge", "Ge", "Ge", "Ge", "Ge", "Ge", "Ge", "Ge", "Ge", "Ge", "Ge", "Ge", "Ge", "Ge", "Ge", "Ge", "Ge", "Ge", "Ge", "Ge", "Ge", "Ge", "Ge", "Ge", "Ge", "Ge", "Ge", "Ge", "Ge", "Ge", "Ge", "Ge", "Ge", "Ge", "Ge", "Ge", "Ge", "Ge", "Ge", "Ge", "Ge", "Ge", "Ge", "Ge", "Ge", "Ge", "Ge", "Ge", "Ge", "Ge", "Ge", "Rh", "Rh", "Ge", "Ge", "Ge", "Ge", "Ge", "Ge", "Ge", "Ge", "Rh", "Rh", "Rh", "Rh", "Rh", "Rh", "Rh", "Mg", "Mg", "Mg", "Mg", "Mg", "Mg", "Mg", "Mg", "Rh", "Rh", "Rh", "Rh", "Rh", "Rh", "Rh", "Rh", "Mg", "Mg", "Mg", "Mg", "Mg", "Mg", "Mg", "Mg", "Rh", "Rh", "Rh", "Rh", "Rh", "Rh", "Rh", "Rh", "Mg", "Mg", "Mg", "Mg", "Mg", "Mg", "Mg", "Mg"], "cartesian_positions_angstrom": [[2.623, 7.504, -15.372], [-1.36, 9.486, -15.358], [-3.576, 5.587, -15.356], [-6.55, 4.575, -15.348], [0.45, 3.583, -15.338], [-4.529, 8.562, -15.352], [-2.565, 2.54, -15.334], [-0.531, 6.555, -15.317], [-3.301, 10.457, -14.033], [0.668, 8.456, -13.905], [-0.521, 1.584, -13.932], [1.496, 5.538, -13.898], [-4.589, 3.618, -13.879], [-1.618, 4.572, -13.869], [-2.588, 7.556, -13.847], [-5.586, 6.602, -13.832], [-2.777, 2.735, -12.107], [0.367, 3.636, -12.126], [-0.843, 6.51, -12.075], [-6.678, 4.747, -11.996], [-4.655, 8.571, -11.937], [-3.696, 5.604, -11.986], [-4.6, 11.148, -11.976], [-0.717, 9.086, -11.754], [-0.774, 1.785, -11.106], [1.101, 5.645, -11.048], [1.377, 8.087, -10.965], [-4.727, 3.681, -10.899], [-1.725, 4.545, -10.804], [-5.741, 6.689, -10.815], [-2.679, 7.463, -10.761], [-2.542, 10.044, -10.418], [-4.922, 9.765, -9.59], [3.859, 8.082, -9.557], [1.789, 9.094, -8.706], [-5.953, 3.653, -8.595], [-2.093, 8.341, -8.567], [-1.974, 3.606, -8.481], [-5.962, 7.741, -8.484], [0.009, 8.125, -7.24], [0.025, 3.991, -7.111], [-3.984, 4.007, -7.123], [-3.986, 8.002, -7.044], [3.92, 8.08, -7.103], [-0.018, 10.031, -5.67], [-4.006, 5.995, -5.665], [-4.044, 10.054, -5.691], [0.019, 2.021, -5.655], [0.02, 6.071, -5.758], [2.007, 6.02, -4.257], [-2.007, 2.007, -4.257], [-2.007, 6.02, -4.257], [-2.007, 10.033, -4.257], [-6.02, 6.02, -4.257], [2.007, 8.027, -2.838], [-2.007, 4.013, -2.838], [-2.007, 8.027, -2.838], [-6.02, 4.013, -2.838], [-6.02, 8.027, -2.838], [-4.013, 8.027, -1.419], [0.0, 0.0, -1.419], [0.0, 4.013, -1.419], [0.0, 8.027, -1.419], [-4.013, 4.013, -1.419], [-4.013, 10.033, 0.0], [0.0, 2.007, 0.0], [0.0, 6.02, 0.0], [0.0, 10.033, 0.0], [-4.013, 6.02, 0.0], [-2.007, 6.02, 1.419], [-2.007, 10.033, 1.419], [-6.02, 6.02, 1.419], [2.007, 6.02, 1.419], [-2.007, 2.007, 1.419], [-2.007, 8.027, 2.838], [-6.02, 4.013, 2.838], [-6.02, 8.027, 2.838], [2.007, 8.027, 2.838], [-2.007, 4.013, 2.838], [0.0, 4.013, 4.257], [0.0, 8.027, 4.257], [-4.013, 4.013, 4.257], [-4.013, 8.027, 4.257], [0.0, 0.0, 4.257], [0.059, 6.024, 5.654], [-0.002, 10.046, 5.733], [-4.008, 6.008, 5.62], [-3.998, 10.051, 5.712], [-0.064, 1.988, 5.712], [-1.981, 6.041, 6.979], [-6.01, 5.996, 7.007], [2.027, 6.027, 7.153], [-2.006, 10.079, 7.204], [-2.056, 1.959, 7.271], [-6.002, 7.966, 8.46], [-2.066, 7.991, 8.468], [-1.944, 4.121, 8.514], [-6.022, 4.12, 8.596], [1.731, 7.914, 8.725], [-4.025, 7.36, 9.748], [-3.911, 4.898, 9.834], [-0.357, 7.231, 9.997], [0.33, 3.212, 10.037], [3.365, 8.051, 10.583], [-1.19, 4.946, 10.78], [-6.513, 5.007, 10.81], [-0.746, 8.332, 12.183], [-3.06, 4.362, 12.237], [-3.849, 7.426, 12.238], [-1.881, 1.432, 12.303], [-5.928, 3.268, 12.303], [3.148, 6.284, 12.358], [0.5, 5.33, 12.439], [1.248, 2.784, 12.535], [-1.857, 6.344, 13.306], [-3.922, 2.348, 13.385], [-2.783, 9.303, 13.34], [-4.971, 5.419, 13.39], [-1.014, 3.49, 13.396], [0.181, 0.517, 13.46], [1.22, 7.449, 13.509], [-3.897, 7.394, 15.141], [-2.928, 4.419, 15.174], [3.186, 6.414, 15.179], [-0.873, 8.386, 15.171], [-5.901, 3.398, 15.19], [-1.864, 1.437, 15.193], [0.108, 5.417, 15.216], [1.086, 2.413, 15.254], [-4.917, 5.437, 16.644], [-2.885, 9.388, 16.635], [0.117, 0.387, 16.652], [-1.902, 6.417, 16.639], [-3.902, 2.39, 16.645], [-0.901, 3.439, 16.651], [1.168, 7.406, 16.64], [2.145, 4.42, 16.7], [0.107, 5.434, 18.159], [1.099, 2.399, 18.165], [-3.886, 7.411, 18.157], [-2.913, 4.415, 18.151], [-1.889, 1.408, 18.151], [3.168, 6.414, 18.157], [-5.909, 3.407, 18.146], [-0.854, 8.398, 18.143], [1.173, 7.403, 19.658], [2.117, 4.412, 19.652], [-2.838, 9.4, 19.65], [-1.901, 6.413, 19.654], [-0.905, 3.424, 19.642], [0.106, 0.406, 19.65], [-4.919, 5.422, 19.65], [-3.912, 2.405, 19.639], [0.095, 5.412, 21.147], [1.083, 2.427, 21.148], [-3.903, 7.42, 21.151], [-2.924, 4.415, 21.154], [-1.908, 1.439, 21.139], [3.21, 6.379, 21.116], [-5.916, 3.424, 21.143], [-0.811, 8.377, 21.132]]}}, {"contact_face": "(210)", "contact_strains_percent": [6.0, -5.1], "area_angstrom2": 64.4, "formula": "Ge66Mg24Rh29", "electron_barrier_eV": 0.63, "hole_barrier_eV": 0.03, "interface_energy_J_per_m2": -0.25, "rough_electron_barriers_at_the_semiconductors_upper_and_lower_faces_from_the_field_in_its_middle_eV": [0.54, 0.71], "depth_of_the_deepest_atom_whose_bonding_differs_from_the_bulks_angstrom": 4.3, "k_mesh": [4, 4, 1], "largest_force_eV_per_angstrom": 0.097, "relaxation_settled": true, "thickest_mixed_layer_angstrom": 2.0, "contact_atoms": 53, "contact_atoms_over_3.6_angstrom_from_the_semiconductors": 24, "structure_from_the_learned_potential": {"lattice_angstrom": [[-8.027, 0.0, 0.0], [-4.013, -8.027, 0.0], [-1.571, -1.95, 35.026]], "species": ["Rh", "Rh", "Rh", "Mg", "Mg", "Mg", "Rh", "Rh", "Rh", "Ge", "Mg", "Mg", "Rh", "Rh", "Rh", "Ge", "Ge", "Ge", "Rh", "Ge", "Ge", "Ge", "Ge", "Ge", "Ge", "Ge", "Ge", "Ge", "Ge", "Ge", "Ge", "Ge", "Ge", "Ge", "Ge", "Ge", "Ge", "Ge", "Ge", "Ge", "Ge", "Ge", "Ge", "Ge", "Ge", "Ge", "Ge", "Ge", "Ge", "Ge", "Ge", "Ge", "Ge", "Ge", "Ge", "Ge", "Ge", "Ge", "Ge", "Ge", "Ge", "Ge", "Ge", "Ge", "Ge", "Ge", "Ge", "Ge", "Ge", "Ge", "Ge", "Ge", "Ge", "Ge", "Ge", "Mg", "Ge", "Ge", "Rh", "Ge", "Ge", "Ge", "Rh", "Ge", "Rh", "Rh", "Mg", "Mg", "Mg", "Rh", "Rh", "Rh", "Mg", "Mg", "Mg", "Rh", "Rh", "Rh", "Mg", "Mg", "Mg", "Rh", "Rh", "Rh", "Mg", "Mg", "Mg", "Rh", "Rh", "Rh", "Mg", "Mg", "Mg", "Rh", "Rh", "Rh", "Mg", "Mg", "Mg"], "cartesian_positions_angstrom": [[-5.586, -4.766, -14.918], [-6.989, -2.056, -14.89], [-4.294, -7.396, -14.858], [-1.656, -1.534, -14.228], [-8.286, -4.233, -14.233], [-6.918, -6.857, -14.215], [-4.288, -1.004, -13.565], [-2.915, -3.665, -13.368], [-9.68, -6.545, -13.383], [-7.232, -0.499, -13.032], [-5.69, -3.156, -12.962], [-4.3, -5.798, -12.719], [-5.738, -8.004, -11.96], [-8.316, -2.563, -11.919], [-7.007, -5.257, -11.818], [-9.538, -4.776, -11.709], [-8.084, -7.413, -11.669], [-3.536, -2.152, -11.548], [-5.797, -0.962, -11.113], [-6.593, -3.112, -10.358], [-10.768, -5.825, -9.788], [-5.395, -6.114, -10.072], [-1.685, -1.992, -9.974], [-2.09, -3.905, -8.423], [-6.012, -0.01, -8.845], [-6.015, -4.314, -8.371], [-5.868, -8.03, -8.565], [-8.033, -7.971, -7.288], [-8.082, -4.092, -7.057], [-4.042, -3.907, -6.986], [-7.883, -0.034, -7.156], [-3.992, -6.025, -5.694], [-8.041, -6.084, -5.677], [-8.007, -2.022, -5.694], [-4.031, -1.869, -5.682], [-6.02, -2.007, -4.257], [-2.007, -2.007, -4.257], [-6.02, -6.02, -4.257], [-10.033, -6.02, -4.257], [-6.02, 0.0, -2.838], [-2.007, 0.0, -2.838], [-6.02, -4.013, -2.838], [-10.033, -4.013, -2.838], [-4.013, -4.013, -1.419], [-8.027, -4.013, -1.419], [0.0, 0.0, -1.419], [-4.013, 0.0, -1.419], [-4.013, -2.007, 0.0], [-8.027, -2.007, 0.0], [-4.013, -6.02, 0.0], [-8.027, -6.02, 0.0], [-10.033, -6.02, 1.419], [-6.02, -6.02, 1.419], [-6.02, -2.007, 1.419], [-2.007, -2.007, 1.419], [-10.033, -4.013, 2.838], [-6.02, -4.013, 2.838], [-6.02, 0.0, 2.838], [-2.007, 0.0, 2.838], [-8.027, -8.027, 4.257], [-4.013, -8.027, 4.257], [-4.013, -4.013, 4.257], [-8.027, -4.013, 4.257], [-8.072, -6.022, 5.64], [-4.019, -6.053, 5.736], [-4.036, -2.015, 5.659], [-8.008, -1.963, 5.729], [-2.055, -1.972, 7.092], [-6.11, -6.135, 7.078], [-5.97, -2.076, 7.184], [-10.008, -6.031, 7.167], [-9.78, -3.962, 8.51], [-6.152, -4.206, 8.538], [-2.815, 0.012, 8.534], [-5.347, 0.016, 8.619], [-8.698, -1.169, 9.62], [-3.937, -4.103, 9.684], [-11.583, -6.816, 9.974], [-7.94, -3.631, 10.15], [-6.082, -2.06, 10.277], [-3.063, -0.284, 11.224], [-8.568, -5.67, 11.289], [-9.651, -7.855, 11.251], [-1.811, -3.047, 11.505], [-4.163, -2.462, 11.601], [-3.088, -5.231, 11.749], [-5.862, -4.574, 12.329], [-4.548, -7.282, 12.565], [-7.273, -1.91, 12.65], [-7.255, -6.769, 13.058], [-8.549, -4.134, 13.211], [-1.903, -1.355, 13.187], [-4.6, -0.9, 13.884], [-9.92, -6.299, 13.912], [-3.233, -3.572, 13.968], [-4.595, -5.675, 14.558], [-5.899, -3.049, 14.571], [-7.274, -0.331, 14.645], [-8.568, -2.464, 15.327], [-5.908, -7.798, 15.314], [-7.207, -5.175, 15.3], [-3.214, -1.92, 15.965], [-8.575, -7.297, 15.956], [-9.864, -4.613, 15.952], [-5.882, -1.407, 16.661], [-11.236, -6.715, 16.679], [-4.532, -4.065, 16.673], [-8.567, -0.823, 17.376], [-5.865, -6.206, 17.371], [-7.224, -3.542, 17.355], [-3.22, -0.306, 18.025], [-8.55, -5.674, 18.034], [-1.875, -2.968, 18.04], [-9.881, -7.798, 18.749], [-3.173, -5.11, 18.751], [-4.545, -2.437, 18.76], [-4.492, -7.235, 19.467], [-5.848, -4.591, 19.392], [-7.214, -1.897, 19.36]]}, "structure_relaxed_in_r2scan": {"lattice_angstrom": [[-8.027, 0.0, 0.0], [-4.013, -8.027, 0.0], [-1.553, -1.957, 35.012]], "species": ["Rh", "Rh", "Rh", "Mg", "Mg", "Mg", "Rh", "Rh", "Rh", "Ge", "Mg", "Mg", "Rh", "Rh", "Rh", "Ge", "Ge", "Ge", "Rh", "Ge", "Ge", "Ge", "Ge", "Ge", "Ge", "Ge", "Ge", "Ge", "Ge", "Ge", "Ge", "Ge", "Ge", "Ge", "Ge", "Ge", "Ge", "Ge", "Ge", "Ge", "Ge", "Ge", "Ge", "Ge", "Ge", "Ge", "Ge", "Ge", "Ge", "Ge", "Ge", "Ge", "Ge", "Ge", "Ge", "Ge", "Ge", "Ge", "Ge", "Ge", "Ge", "Ge", "Ge", "Ge", "Ge", "Ge", "Ge", "Ge", "Ge", "Ge", "Ge", "Ge", "Ge", "Ge", "Ge", "Mg", "Ge", "Ge", "Rh", "Ge", "Ge", "Ge", "Rh", "Ge", "Rh", "Rh", "Mg", "Mg", "Mg", "Rh", "Rh", "Rh", "Mg", "Mg", "Mg", "Rh", "Rh", "Rh", "Mg", "Mg", "Mg", "Rh", "Rh", "Rh", "Mg", "Mg", "Mg", "Rh", "Rh", "Rh", "Mg", "Mg", "Mg", "Rh", "Rh", "Rh", "Mg", "Mg", "Mg"], "cartesian_positions_angstrom": [[-5.589, -4.758, -14.902], [-6.992, -2.041, -14.875], [-4.283, -7.38, -14.854], [-1.661, -1.529, -14.224], [-8.295, -4.23, -14.216], [-6.915, -6.855, -14.204], [-4.293, -0.999, -13.54], [-2.934, -3.65, -13.35], [-9.693, -6.537, -13.396], [-7.265, -0.493, -13.014], [-5.706, -3.149, -12.938], [-4.324, -5.788, -12.704], [-5.714, -8.021, -11.959], [-8.344, -2.566, -11.942], [-7.047, -5.251, -11.832], [-9.563, -4.782, -11.709], [-8.076, -7.422, -11.68], [-3.579, -2.162, -11.507], [-5.827, -0.968, -11.11], [-6.661, -3.091, -10.345], [-10.766, -5.85, -9.781], [-5.372, -6.132, -10.055], [-1.718, -2.001, -9.965], [-2.093, -3.934, -8.42], [-5.99, -0.021, -8.829], [-6.02, -4.314, -8.396], [-5.843, -8.033, -8.543], [-8.018, -7.978, -7.279], [-8.077, -4.104, -7.056], [-4.046, -3.922, -6.984], [-7.868, -0.049, -7.142], [-3.995, -6.04, -5.698], [-8.036, -6.094, -5.669], [-8.006, -2.031, -5.694], [-4.029, -1.882, -5.682], [-6.02, -2.007, -4.257], [-2.007, -2.007, -4.257], [-6.02, -6.02, -4.257], [-10.033, -6.02, -4.257], [-6.02, 0.0, -2.838], [-2.007, 0.0, -2.838], [-6.02, -4.013, -2.838], [-10.033, -4.013, -2.838], [-4.013, -4.013, -1.419], [-8.027, -4.013, -1.419], [0.0, 0.0, -1.419], [-4.013, 0.0, -1.419], [-4.013, -2.007, 0.0], [-8.027, -2.007, 0.0], [-4.013, -6.02, 0.0], [-8.027, -6.02, 0.0], [-10.033, -6.02, 1.419], [-6.02, -6.02, 1.419], [-6.02, -2.007, 1.419], [-2.007, -2.007, 1.419], [-10.033, -4.013, 2.838], [-6.02, -4.013, 2.838], [-6.02, 0.0, 2.838], [-2.007, 0.0, 2.838], [-8.027, -8.027, 4.257], [-4.013, -8.027, 4.257], [-4.013, -4.013, 4.257], [-8.027, -4.013, 4.257], [-8.054, -6.029, 5.635], [-4.034, -6.055, 5.738], [-4.043, -2.006, 5.646], [-8.015, -1.962, 5.722], [-2.068, -1.993, 7.075], [-6.118, -6.132, 7.107], [-5.975, -2.077, 7.161], [-10.001, -6.012, 7.137], [-9.794, -3.964, 8.528], [-6.139, -4.185, 8.539], [-2.879, 0.02, 8.578], [-5.422, 0.02, 8.603], [-8.697, -1.228, 9.484], [-3.953, -4.075, 9.686], [-11.552, -6.936, 10.009], [-7.93, -3.637, 10.158], [-6.09, -2.071, 10.329], [-3.049, -0.259, 11.232], [-8.535, -5.679, 11.299], [-9.628, -7.882, 11.392], [-1.799, -3.01, 11.499], [-4.143, -2.445, 11.611], [-3.038, -5.261, 11.678], [-5.841, -4.555, 12.334], [-4.547, -7.271, 12.576], [-7.299, -1.91, 12.671], [-7.236, -6.747, 13.075], [-8.555, -4.129, 13.206], [-1.916, -1.352, 13.207], [-4.608, -0.889, 13.895], [-9.931, -6.281, 13.918], [-3.24, -3.582, 13.951], [-4.6, -5.673, 14.57], [-5.902, -3.045, 14.573], [-7.272, -0.324, 14.642], [-8.579, -2.466, 15.339], [-5.913, -7.795, 15.326], [-7.21, -5.165, 15.306], [-3.218, -1.921, 15.955], [-8.576, -7.281, 15.958], [-9.88, -4.617, 15.96], [-5.868, -1.398, 16.66], [-11.233, -6.717, 16.684], [-4.526, -4.062, 16.673], [-8.562, -0.818, 17.38], [-5.86, -6.201, 17.372], [-7.21, -3.536, 17.35], [-3.212, -0.304, 18.018], [-8.542, -5.66, 18.036], [-1.863, -2.965, 18.035], [-9.854, -7.79, 18.746], [-3.162, -5.104, 18.747], [-4.521, -2.43, 18.751], [-4.469, -7.224, 19.462], [-5.83, -4.581, 19.389], [-7.181, -1.896, 19.348]]}}], "notes_on_the_results": {"notes": ["at hole barriers under 0.02 eV the Fermi level is inside r²SCAN's own valence band, whose holes may hold the barrier up", "in all of its cells the two crystals have mixed, so the interface isn't abrupt: the barrier there is that of the mixed layer found, and not of the contact's own crystal and face, and the interface energy includes the heat of that reaction, as far as this thin cell and short search let it go", "the search could add or remove atoms at the chemical potentials given, as if from a reservoir, and the interface energy includes what that gained; had the two crystals been their only source, with pure elements left over, the same cells would give 0.25 J/m², or less if those elements reacted in turn"]}, "run_times": ["structure search with the learned potential PET-MAD, 4 runs (119 to 168 atoms): 483 to 872 s each on 16 vCPUs (AMD EPYC).", "r²SCAN relaxation in our DFT code, 4 runs (119 to 168 atoms): 95 to 635 s each on 16 vCPUs (AMD EPYC, Intel Xeon).", "r²SCAN single point in our DFT code (168 atoms): 882 s on 60 vCPUs (Intel Xeon).", "r²SCAN single point in our DFT code, 2 runs (161 to 165 atoms): 207 to 285 s each on 60 vCPUs (Intel Xeon).", "r²SCAN single point in our DFT code (119 atoms): 162 s on 16 vCPUs (AMD EPYC)."]}